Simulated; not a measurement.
{"formula": "BeRe2O8", "space_group": "P-3m1", "property": "relaxed structure and formation energy", "method": {"name": "r²SCAN+rVV10", "program": "our DFT code", "known_error": "On layered crystals in our tests, it missed measured formation enthalpies by 0.08 eV per atom and volumes by 1.9% on average. Its competing phases and elements may have used any of our builds. Put on one zero, their energies agreed within 0.13 meV per atom in nine of ten, but about one magnetic run in fifty ended in another state."}, "notes": ["The values with spin–orbit coupling rest on a further run, with no atom moved. All the others leave it out. In our tests on six compounds, our DFT code and VASP differed by 0.01 eV per atom on average in the coupling's effect on the formation energy.", "The hull is built from a list of measured and predicted phases of these elements, in the same method. Most of those were relaxed by a learned potential and then loosely by DFT, which in a few left the potential's cell as it was.", "In our tests the cohesive energies of 22 transition metals missed by 0.4 eV per atom on average, and a compound carries its elements' errors in proportion.", "A label such as O1 counts that element's sites, in the structure's order.", "The formation energy is relative to hcp Be, hcp Re and O₂ molecules.", "Our list of phases has no other structure of this formula, so none was compared.", "The gap in r²SCAN+rVV10 is typically 20 to 30% too narrow, by our tests."], "structure": {"cell": {"a": 5.363, "c": 5.99}, "sites": [["Be", "1a", 0, 0, 0], ["Re", "2d", "1/3", "2/3", 0.2736], ["O", "2d", "1/3", "2/3", 0.5601], ["O", "6i", 0.1583, 0.8417, 0.1767]], "relaxed_in": "r²SCAN+rVV10", "before_relaxation": {"source": "a calculated one, made by putting other elements into a structure from the Materials Project or the Crystallography Open Database and relaxing it with the learned potential PET-OMat", "space_group": "P-3m1", "cell": {"a": 5.452, "c": 6.555}, "sites": [["Be", "1a", 0, 0, 0], ["Re", "2d", "1/3", "2/3", 0.2537], ["O", "2d", "1/3", "2/3", 0.5183], ["O", "6i", 0.1586, 0.8414, 0.163]]}}, "values": {"formation_energy_eV_per_atom": -1.862, "energy_above_hull_meV_per_atom": 35, "cohesive_energy_eV_per_atom": 5.74, "band_gap_eV": 4.12, "gap_is_direct": false, "least_direct_gap_eV": 4.18, "density_g_per_cm3": 5.67, "volume_Å3_per_atom": 13.56, "magnetic_order": "none", "formation_energy_with_spin_orbit_eV_per_atom": -1.85, "band_gap_with_spin_orbit_eV": 4.1, "least_direct_gap_with_spin_orbit_eV": 4.16, "dimensions_of_bonding": 2, "is_polar": false, "nearest_neighbours_Å": {"Re–O": 1.72, "Be–O": 1.81}, "neighbours": {"Be": "6 O at 1.81 Å [BeO₆ octahedron]", "Re": "4 O (1 at 1.72 and 3 at 1.73 Å) [ReO₄ tetrahedron]", "O1": "1 Re at 1.72 Å", "O2": "1 Re at 1.73 Å and 1 Be at 1.81 Å"}, "shortest_distances_of_other_pairs_Å": {"Be–Re": 3.5}, "lowest_mixture_of_other_formulas": [{"formula": "Re2O7", "space_group": "P2_12_12_1", "share_of_atoms": 0.818, "formation_energy_eV_per_atom": -1.647, "structure_is_from": "the Materials Project"}, {"formula": "BeO", "space_group": "P6_3mc", "share_of_atoms": 0.182, "formation_energy_eV_per_atom": -3.022, "structure_is_from": "the Materials Project"}], "energy_above_that_mixture_meV_per_atom": 35}, "notes_on_the_results": {"notes": ["DFT reaches this structure both by itself and after a learned potential has taken the relaxation's first steps. No distortion of lower symmetry was looked for, except any that an order of spins or orbitals brings, so the crystal may be unstable against one.", "Through its 6 O, Be shares corners with 6 Re. Through its 4 O, Re shares corners with 3 Be.", "The strongest bonds, judged by their lengths, form layers, and the shortest contact between those is O–O at 3.11 Å.", "No moments survive from a start with parallel spins.", "The band gap is indirect, from Γ to a point near k = (0.25, 0, 0.33). The least direct gap lies at A. Here k is in the reciprocal axes of the conventional cell."]}, "run_times": {"relaxation_and_ground_state": ["Our DFT code, r²SCAN+rVV10 single point, 3 runs (11 atoms): from 4 s (4×4×4 k-mesh) to 7 s (72 k-points, spin-polarised) on 4 vCPUs, summing to 18 s.", "Our DFT code, r²SCAN+rVV10 relaxation, 3 runs (11 atoms): from 5 s (4×4×4 k-mesh, 3 steps) to 8 s (72 k-points, 8 steps) on 4 vCPUs (AMD EPYC), summing to 19 s.", "Our DFT code, r²SCAN+rVV10 relaxation (11 atoms, 336 k-points, 2 steps): 6 s on 16 vCPUs (Intel Xeon).", "Our DFT code, r²SCAN+rVV10 single point with band energies, 2 runs (11 atoms, 72 k-points): 8 s (bands at 32 k-points) and 17 s (bands at 79 k-points) on 4 vCPUs (Intel Xeon).", "Our DFT code, r²SCAN+rVV10+SOC single point with band energies (11 atoms, 4×4×4 k-mesh, bands at 10 k-points): 7 s on 16 vCPUs (Intel Xeon).", "Together these used 7.6 vCPU-minutes."]}}